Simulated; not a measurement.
{"film": "amorphous In–Ga–Zn oxide (In:Ga:Zn = 3:2:1)", "defect": "one H in an oxygen vacancy", "method": "Plane-wave PAW DFT in VASP 6.6.1, with the potentials In_d, Ga_d_GW, Zn, O and H, at 450 eV, in a periodic amorphous cell of about 72 metal atoms, made self-consistent at the one k-point (¼, ¼, ¼). Each run begins with a rough one in PBEsol, which in a charged cell gives a BRMIX warning, as it starts from neutral atoms. Every run is a single point at a structure that r²SCAN relaxed in our DFT code, in a cell that a learned potential had quenched. A defect's structure is a minimum from a search about one site. It needn't be the lowest there, nor its charge the stable one. The cell has one defect for about 100 O, and a uniform background cancels any charge. Its O are matched to the perfect film's by the least movement, which also names any vacant site, and a distance from the defect is from the nearest of that site and its H. r²SCAN and LAK are meta-GGAs, and HSE06 is a screened hybrid. A shift is a core electron's binding energy, as XPS sees it, less its element's mean in the perfect cell. An initial-state shift has no hole, and is that of the depth of r²SCAN's 1s level, for the metals too. A shift with the hole comes from the cost in total energy of taking an electron from one atom's O 1s, In 3d, Ga 2p or Zn 2p shell and out of the cell, while the valence electrons relax, without spin, and the atoms and the other core electrons are held. That cost less the 1s level's depth is set against its mean over eight O, or two atoms of that metal, drawn at random from the perfect cell, and the difference is added to the initial-state shift. A defect's cell is aligned with the perfect one on the levels of the half of the atoms that lie furthest from the defect. The atoms described are any hydroxyl's O, the nearest metal to any H on metal and, where electrons are trapped, the nearby metal or pair of metals whose spheres gain most s electrons in r²SCAN. Beside an H, those must also match the metals that hold the electrons in our DFT code. If that leaves no O or no metal, the most changed one is added, which is that within 4 Å whose 1s level the defect moves most, up or down. In, Ga and Zn count as bonded to O within 2.65, 2.35 and 2.5 Å, and to H within 2.45, 2.2 and 2.25, and H to O within 1.3.", "film's_making": "The film is modelled by 8 cubic, periodic and stoichiometric cells of 174 atoms, with no surface and no hydrogen of their own. A learned potential cooled each from a melt, at 10 K/ps from 1,900 to 700 K, at no pressure. r²SCAN relaxed the cells to zero pressure, though a cube keeps a shear stress of about 1 GPa, and aged them: it put a vacancy (neutral, and +2) or a proton at each O, or a hydride beside each metal atom, relaxed, undid that and relaxed again, and kept any form that was over 0.04 eV lower with no O–O or metal–metal bond. A wider search can still find lower ones. A sputtered or ALD film isn't made so, and its structure may differ.", "known_errors": "An initial-state shift can have the wrong sign beside a defect: in our first 450 or so defects, r²SCAN's hole added 0.4 to 1.0 eV at a hydroxyl, and took 0.3 to 1.0 eV from a metal with trapped electrons, 0.2 ± 0.1 from a hydride's metal and 0.1 ± 0.2 from an O beside a vacancy. Beside a charged defect that was alone, with no free carriers, the shifts would be roughly 0.2 eV higher for each positive charge and lower for each negative one, which can be 100% of them, and that isn't added. The few drawn atoms leave the zero of the shifts with a hole unsure by about 0.04 eV, or 8% of a shift of 0.5 eV. In five defects' cells, a cutoff of 600 eV or four k-points moved r²SCAN's shifts by at most 0.01 eV, or 2% of their mean size. Between gases, such shifts were within about 5% of those of PySCF with all electrons, though each metal had only two or three gases. No larger cell was tried, and no second code has repeated a film.", "lab_check": "Against hydroxyls' measured O 1s shifts in eight crystalline hydroxides and oxyhydroxides, r²SCAN's were 14% (0.16 eV) off on average, mostly too small, which passes our bar of 25%. LAK's and HSE06's were 12% off. In amorphous InGaZnO₄, ZnGa₂O₄ and ZnAl₂O₄, seven separations of O 1s from a metal's line, less the same in that metal's own oxide, were 92% (0.23 eV) off in r²SCAN, which misses that bar, though the sources themselves scatter by 0.1 to 0.3 eV. The shifts of metal–metal bonds in GaSe and InSe had the right sign and were 33% too small, but are too few for a test. No shift at a vacancy or a hydride was checked.", "series": "XPS shifts: single H atoms in oxygen vacancies in amorphous In–Ga–Zn oxide (In:Ga:Zn = 3:2:1)", "cell": {"name": "cell 4, site 167", "atoms_with_no_defect": "In36 Ga24 Zn12 O102", "side_Å": 13.03, "film's_density_g/cm³": 6.15}, "charge": "−1", "hydrogen_is": "H on metal", "metals_about_the_vacant_site_in_the_perfect_film": "In2GaZn", "atoms_within_4_Å_of_the_defect_or_described_below,_by_their_numbers_in_this_cell,_xyz_in_Å": "the vacant site: -1.30 0.37 -0.11; H 173: 0.00 0.00 0.00; Ga 43: -1.79 1.55 0.83; In 21: 0.43 1.00 -1.39; In 10: -3.26 0.15 -0.84; O 94: -0.45 2.71 -0.07; O 121: 0.57 -2.57 0.19; O 163: -1.48 0.94 2.57; O 138: 2.39 1.25 -0.68; O 156: -2.56 -1.93 0.94; Zn 65: 1.56 -1.79 1.62; Zn 63: -1.31 -2.55 -0.41; O 159: -0.22 -0.34 -2.92; O 105: -2.68 -1.65 -1.84; O 112: -2.76 1.52 -2.50; Zn 60: -1.74 -1.16 2.46; O 154: 1.27 1.86 2.13; Ga 56: 2.65 1.21 1.15; O 129: 0.12 -1.36 2.92; O 165: -2.79 3.16 1.08; O 160: -4.60 0.80 1.00; O 133: 3.09 -0.49 1.65; O 80: 2.26 -1.75 -2.13; Ga 59: 1.24 -3.10 -1.43; Zn 69: -1.31 1.22 -3.73; In 3: 0.43 0.68 3.69; O 93: 0.42 2.28 -3.10; In 17: -1.73 4.24 -0.77", "about_this_form": ["In r²SCAN this form's highest filled level lies over the conduction edge or within 0.3 eV of it, so in a larger cell the band may take its electrons.", "Its H is bonded as at charge +1, and metals nearby trap the two further electrons. Except in Ga-rich films with no In, such forms nearly always lie over their site's form at +1 in HSE06, even with the Fermi level at the conduction edge."], "atoms": [{"line": "O 1s of atom 160", "is": "the most changed O within 4 Å", "neighbours_(and_how_many_O_each_metal_has)": "In at 2.06 Å (6 O), In at 2.13 Å (5 O), Zn at 2.14 Å (5 O), In at 2.37 Å (4 O)", "from_the_defect_Å": 3.51, "in_the_perfect_film": "Zn at 2.12 Å (5 O), In at 2.13 Å (6 O), In at 2.16 Å (5 O), In at 2.24 Å (5 O)", "moved_from_there_Å": 0.21, "initial-state_shift_in_r²SCAN_eV": -0.45, "of_which_the_change_from_the_perfect_film_eV": -0.52, "shift_with_the_hole_eV": {"r²SCAN": -0.78, "LAK": -0.82, "HSE06": -0.81}}, {"line": "In 3d of atom 21", "is": "the nearest metal to an H on metal", "neighbours": "O at 2.10, 2.13, 2.14 and 2.34 Å; H at 1.77 Å; nearest metal Zn at 2.93 Å", "from_the_defect_Å": 1.77, "in_the_perfect_film": "O at 2.05, 2.09, 2.11, 2.17 and 2.27 Å; nearest metal Zn at 2.84 Å", "moved_from_there_Å": 0.21, "initial-state_shift_in_r²SCAN_eV": -0.18, "of_which_the_change_from_the_perfect_film_eV": -0.12, "shift_with_the_hole_eV": {"r²SCAN": -0.37, "LAK": -0.4, "HSE06": -0.4}}, {"line": "Ga 2p of atom 43", "is": "a metal with a share of the trapped electrons", "neighbours": "O at 1.88, 1.91 and 1.98 Å; nearest metal In at 2.63 Å", "from_the_defect_Å": 1.59, "in_the_perfect_film": "O at 1.83, 1.91, 1.93, 1.93 and 2.22 Å; nearest metal In at 3.05 Å", "moved_from_there_Å": 0.75, "s_electrons_gained_in_r²SCAN": 0.14, "initial-state_shift_in_r²SCAN_eV": -0.1, "of_which_the_change_from_the_perfect_film_eV": -0.14, "shift_with_the_hole_eV": {"r²SCAN": -0.72, "LAK": -0.78, "HSE06": -0.77}}, {"line": "In 3d of atom 10", "is": "a metal with a share of the trapped electrons", "neighbours": "O at 2.14, 2.17, 2.21 and 2.37 Å; nearest metal Ga at 2.63 Å", "from_the_defect_Å": 2.1, "in_the_perfect_film": "O at 2.11, 2.13, 2.16, 2.16 and 2.21 Å; nearest metal Zn at 3.03 Å", "moved_from_there_Å": 0.12, "s_electrons_gained_in_r²SCAN": 0.13, "initial-state_shift_in_r²SCAN_eV": -0.13, "of_which_the_change_from_the_perfect_film_eV": -0.29, "shift_with_the_hole_eV": {"r²SCAN": -0.6, "LAK": -0.64, "HSE06": -0.67}}], "other_atoms_within_4_Å": {"columns": "the atom (and its neighbours), its distance from the defect in Å, its initial-state shift in r²SCAN, and the change in that from the perfect film, in eV", "rows": ["O 94 (In3Ga) 2.49 0.28 -0.03", "O 121 (GaZn2) 2.64 -0.68 -0.26", "O 163 (In2GaZn) 2.75 0.06 0.03", "O 138 (In3Ga, was In2Ga) 2.78 -0.06 -0.16", "O 156 (GaZn2) 2.83 -0.24 -0.01", "Zn 65 (4 O) 2.88 -0.25 -0.06", "Zn 63 (5 O) 2.90 -0.19 -0.20", "O 159 (In3Zn) 2.95 -0.64 -0.19", "O 105 (In3Zn) 3.00 -0.15 -0.25", "O 112 (InGaZn) 3.02 -0.35 -0.43", "Zn 60 (4 O) 3.03 -0.20 -0.06", "O 154 (In2Ga, was In2Ga2) 3.10 -0.30 -0.44", "Ga 56 (4 O) 3.14 -0.33 -0.31", "O 129 (In2Zn2) 3.23 -0.37 -0.06", "O 165 (InGa2Zn) 3.38 0.00 -0.17", "O 133 (Ga2Zn) 3.53 0.35 -0.10", "O 80 (In2Ga) 3.57 -0.49 0.14", "Ga 59 (4 O) 3.63 -0.55 -0.02", "Zn 69 (5 O) 3.72 -0.32 -0.28", "In 3 (6 O) 3.78 -0.23 -0.02", "O 93 (In3Zn) 3.87 -0.62 -0.06", "In 17 (5 O) 3.94 0.45 0.03"]}, "initial-state_shifts_in_r²SCAN_of_the_cell's_101_O": {"mean_change_from_the_perfect_film_of_the_15_within_4_Å_eV": -0.17, "greatest_eV": {"here": 0.8, "at_the_same_sites_in_the_perfect_film": 0.91}, "number_over_+0.8_eV": {"here": 1, "at_the_same_sites_in_the_perfect_film": 1}}, "rough_addition_to_the_shifts_beside_the_defect_if_it_were_alone,_with_no_background_or_free_carriers,_as_a_point_charge_in_the_film's_calculated_static_permittivity_eV": -0.18, "mean_seconds_for_one_hole_on_16_vCPUs,_with_the_last_two_starting_from_r²SCAN's_orbitals": {"the start in PBEsol": 286, "r²SCAN": 459, "LAK": 554, "HSE06": 3022}, "run_times": ["r²SCAN ground state, with core levels and field gradients, in VASP, 2 runs (174 atoms): 548 to 578 s each on 16 vCPUs (AMD EPYC).", "single points with a core hole in r²SCAN, then LAK, then HSE06, in VASP, 4 runs (174 atoms): 2,690 to 5,670 s each on 16 vCPUs (AMD EPYC, Intel Xeon).", "LAK ground state, with core levels and field gradients, in VASP (174 atoms): 652 s on 16 vCPUs (AMD EPYC).", "HSE06 ground state, with core levels and field gradients, in VASP (174 atoms): 4,735 s on 16 vCPUs (AMD EPYC)."]}